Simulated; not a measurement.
{"formula": "V2CoNi", "space_group": "P4/mmm", "property": "a calculation that gave no result", "of": {"calculation": "the spins' linear response", "settings": {"transition": "Néel", "functional": "r2SCAN"}}, "method": {"name": "the spins' linear response, for the crystal as relaxed in r²SCAN", "program": "dft"}, "notes": ["The remaining notes are on the crystal's structure and ground state.", "r²SCAN puts the magnetic metals Cr, Fe and Co too low in energy beside many of their compounds, so one that has been made can seem unstable, most of all where that element is among its competing phases.", "r²SCAN can give a metal moments that are too large, or that the real one lacks, and can choose the wrong order."], "structure": {"cell": {"a": 3.6, "c": 3.58}, "sites": [["V", "2e", 0, 0.5, 0.5], ["Co", "1a", 0, 0, 0], ["Ni", "1c", 0.5, 0.5, 0]], "relaxed_in": "r²SCAN", "starting_structure": "a calculated one from the Alexandria database"}, "ground_state": {"method": "r²SCAN", "program": "dft", "energy_above_hull_meV_per_atom": 63, "magnetic_order": "antiferromagnetic"}, "notes_on_the_results": {"notes": ["The calculation in r²SCAN gave no ordering temperature. The response couldn't be completed, as happens where a moment dies on the finer mesh or the state is unstable, so there are no values."]}, "run_times": {"this_calculation": ["r²SCAN single point (8 atoms, 192 k-points, spin-polarised, light settings): 10 s on 4 vCPUs (Intel Xeon).", "r²SCAN single point with exchange couplings, stopped by an error (8 atoms, 1,000 k-points, spin-polarised): 6.5 min on 16 vCPUs (AMD EPYC).", "Together these used 1.7 vCPU-hours."]}}